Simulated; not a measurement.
{"formula": "DyAl3Cl12", "space_group": "P3_112", "property": "large polarons", "method": {"name": "r²SCAN+rVV10, by Fröhlich's model and Feynman's solution of it, from the band masses, the Born charges and the vibrations at Γ, with the response to a field in r²SCAN", "program": "our DFT code", "known_error": "In our tests on six simple semiconductors and halides, the electrons' coupling lay within 20% of the value that follows from measurements in five (listed by Devreese, arXiv:cond-mat/0004497) and was half of it in CuCl (whose measured phonon we took from memory), and holes, edges of d or f bands and compounds of Pb, Bi or Po weren't tested; none of those tests used our PAW files with 4f in the core."}, "notes": ["With 4f held in the core, the band edges are those of the other electrons, and the real crystal may have a 4f level between them.", "Masses are in electron masses, at the polar phonons' energy from each band edge, and α is the Fröhlich coupling. The model leaves out short-range forces, which can trap a carrier whatever its α.", "The remaining notes are on the crystal's structure and ground state.", "Dy is calculated as trivalent, with its 4f electrons held in the core, so their moment and levels are left out. Its PAW file is pslibrary's, regenerated with an added f projector that was set by agreement with VASP.", "The gap in r²SCAN+rVV10 is usually too narrow, but the 4f levels that are left out, above all Pr's and Tb's, can really lie inside a wide gap, and make the real one narrower still."], "caution": "Some of these results are doubtful; see the notes after them.", "structure": {"cell": {"a": 10.331, "c": 15.305}, "sites": [["Dy", "3a", 0.1689, 0.8311, "1/3"], ["Al", "3b", 0.9286, 0.0714, "5/6"], ["Al", "6c", 0.0305, 0.4434, 0.2653], ["Cl", "6c", 0.0092, 0.1754, 0.5147], ["Cl", "6c", 0.0208, 0.4775, 0.6087], ["Cl", "6c", 0.1589, 0.3401, 0.2846], ["Cl", "6c", 0.1616, 0.5028, 0.8041], ["Cl", "6c", 0.2796, 0.1297, 0.3849], ["Cl", "6c", 0.5007, 0.1808, 0.8753]], "relaxed_in": "r²SCAN+rVV10", "starting_structure": "a measured one from the Crystallography Open Database"}, "values": {"electron_frohlich_coupling": null, "electron_polaron_binding_meV": null, "electron_polaron_mass_m_e": null, "hole_frohlich_coupling": null, "hole_polaron_binding_meV": null, "hole_polaron_mass_m_e": null, "mean_longitudinal_polar_phonon_meV": null}, "ground_state": {"method": "r²SCAN+rVV10", "program": "our DFT code", "energy_above_hull_meV_per_atom": 39, "magnetic_order_without_4f_moments": "none"}, "notes_on_the_results": {"notes": ["A polar vibration is so soft that the coupling depends on small errors in the forces. The lowest polar one lies at 14 cm⁻¹, and its kinetic energy is 76% Cl, 13% Al and 11% Dy. Adding (2.5 meV)² to the square of each vibration's energy changes the coupling by more than our limit of 8%.", "ε∞ is 2.49 and ε₀ is 3.96, and 1/ε∞ − 1/ε₀, as a mean over directions, is 0.149. The longitudinal polar modes that screen most lie between 9 and 72 meV. One mean stands for them only roughly. Of all this, only ε∞ counts as a value.", "Electrons, at Γ: the conductivity mass is 17, and α uses ⟨√m⟩² = 22. Summed over the polar modes, α is 17.61, and with a mean phonon of 25 meV the length √(ħ/2mω) is 2.6 Å. The polaron is bound by 910 meV, and its mass is 52000. With the band's anisotropy, the coupling is taken to add to the polaron's mass as α = 20.45 would in a round band. The polaron's binding and mass are unsure, since so strongly coupled a carrier may well trap itself and hop, which a large polaron's model doesn't describe. None of these numbers for the electrons counts as a value, since they rest on that soft vibration.", "Holes, at Γ: their bands are flat in some direction, so they have no mass, and the model doesn't apply.", "The lowest vibration at Γ, at 14 cm⁻¹, is too near zero to tell whether the crystal would distort.", "The remaining notes are on the crystal's structure and ground state.", "Its volume ends 5% smaller than in the measured structure from which it began. The calculation leaves out thermal and zero-point expansion."]}, "run_times": {"this_property": ["Our DFT code, r²SCAN+rVV10 finite-difference Γ-point phonons with their ground state (48 atoms, 12 k-points): 61 min on 16 vCPUs (AMD EPYC).", "Our DFT code, r²SCAN DFPT permittivity and Born charges with their ground state (48 atoms, 12 k-points): 9.8 min on 16 vCPUs (Intel Xeon).", "Our DFT code, r²SCAN+rVV10 single point with band energies (48 atoms, 12 k-points, bands at 56 k-points): 52 s on 16 vCPUs (AMD EPYC).", "Together these used 19 vCPU-hours."]}}